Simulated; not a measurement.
{"formula": "La2IrO5", "space_group": "I4/m", "property": "phonon spectrum", "method": {"name": "harmonic phonons by finite displacements in r²SCAN", "program": "Our DFT code for the forces and phonopy 4.13 for the interpolation, with our own scripts for the force constants and sums", "known_error": "In our tests of r²SCAN, 11 of 136 crystals with a measured structure had an imaginary mode, and in 7 crystals whose lowest mode was at 20i to 73i cm⁻¹, VASP's lay within 9 cm⁻¹ of it."}, "notes": ["The force constants are from frozen waves at 8 distinct wavevectors, on a superlattice that is at least 11 Å across.", "Its magnetic state has less symmetry than its space group, as has any distortion that comes with it, which can split modes, and where it makes two kinds of one named point, the softer is listed.", "The zone's boundary is listed only where a wave doubles the cell.", "The dispersion's lines are in the reciprocal axes of the conventional cell, and run from Γ up to the wave that doubles the primitive cell. A point with * is interpolated, which is least sure for the lowest branches, and can make a real mode imaginary. The moments make some equivalent directions unlike. Each line is only one of those, and its indices don't say which. Without the LO–TO splitting, its longitudinal modes may be too low at ζ = 0, and any interpolated point is less sure.", "A negative frequency is an imaginary one.", "Wavevectors q are in the reciprocal axes of the conventional cell. After ≡ comes the shortest equivalent one.", "The values leave out spin–orbit coupling.", "The remaining notes are on the crystal's structure and ground state.", "The magnetic orders were compared without spin–orbit coupling, which is strong on Ir, and can change which is lowest.", "r²SCAN can choose the wrong magnetic order, or give one to a crystal that really has none."], "caution": "Some of these results are doubtful; see the notes after them.", "structure": {"cell": {"a": 9.074, "c": 5.841}, "sites": [["La", "8h", 0.1072, 0.3199, 0], ["Ir", "4e", 0, 0, 0.2658], ["O", "4d", 0, 0.5, 0.25], ["O", "16i", 0.0943, 0.8107, 0.2454]], "relaxed_in": "r²SCAN", "starting_structure": "a calculated one from the Open Quantum Materials Database"}, "values": {"has_imaginary_modes": true, "most_imaginary_frequency_cm-1": -15, "most_imaginary_at": "q = (1/2, 0, 1/2)", "highest_frequency_cm-1": 747, "optical_frequencies_at_gamma_cm-1": [96, 99, 107, 110, 110, 116, 129, 130, 133, 149, 151, 152, 154, 158, 193, 206, 208, 221, 235, 265, 280, 291, 298, 303, 305, 312, 326, 340, 344, 358, 360, 365, 368, 377, 385, 417, 434, 482, 558, 579, 620, 630, 635, 667, 742], "frequencies_at_zone_boundary_cm-1": {"q = (1/2, 0, 1/2)": [-15, 79, 81, 82, 95, 104, 105, 105, 108, 120, 125, 135, 136, 149, 150, 160, 173, 184, 207, 210, 250, 263, 272, 289, 295, 301, 305, 308, 320, 323, 342, 344, 345, 356, 368, 376, 392, 411, 430, 437, 499, 570, 600, 606, 640, 645, 699, 702], "q = (1/2, 1/2, 0)": [57, 66, 68, 85, 110, 113, 119, 120, 122, 124, 125, 126, 130, 135, 155, 160, 169, 182, 208, 215, 220, 224, 238, 275, 277, 308, 315, 325, 327, 336, 342, 344, 348, 354, 365, 368, 378, 407, 436, 476, 486, 556, 566, 586, 642, 682, 721, 729], "q = (0, 0, 1) ≡ (1, 0, 0)": [74, 79, 86, 93, 94, 100, 106, 112, 121, 123, 124, 125, 138, 138, 146, 154, 189, 201, 215, 218, 220, 230, 239, 281, 299, 307, 308, 314, 314, 326, 336, 336, 340, 346, 372, 382, 400, 414, 415, 433, 495, 527, 587, 633, 653, 682, 699, 720]}, "dispersion_cm-1": {"(ζ, 0, 0)": {"ζ = 0": [0, 0, 0, 96, 99, 107, 110, 110, 116, 129, 130, 133, 149, 151, 152, 154, 158, 193, 206, 208, 221, 235, 265, 280, 291, 298, 303, 305, 312, 326, 340, 344, 358, 360, 365, 368, 377, 385, 417, 434, 482, 558, 579, 620, 630, 635, 667, 742], "ζ = 1/2*": [47, 51, 75, 97, 102, 104, 107, 112, 115, 122, 126, 130, 137, 139, 153, 166, 174, 198, 206, 212, 218, 227, 253, 280, 292, 310, 312, 315, 319, 329, 343, 346, 350, 356, 364, 369, 379, 424, 425, 446, 489, 546, 601, 604, 625, 677, 678, 739], "ζ = 1": [74, 79, 86, 93, 94, 100, 106, 112, 121, 123, 124, 125, 138, 138, 146, 154, 189, 201, 215, 218, 220, 230, 239, 281, 299, 307, 308, 314, 314, 326, 336, 336, 340, 346, 372, 382, 400, 414, 415, 433, 495, 527, 587, 633, 653, 682, 699, 720]}, "(ζ, ζ, 0)": {"ζ = 0": [0, 0, 0, 96, 99, 107, 110, 110, 116, 129, 130, 133, 149, 151, 152, 154, 158, 193, 206, 208, 221, 235, 265, 280, 291, 298, 303, 305, 312, 326, 340, 344, 358, 360, 365, 368, 377, 385, 417, 434, 482, 558, 579, 620, 630, 635, 667, 742], "ζ = 1/4*": [34, 40, 74, 87, 97, 98, 106, 112, 119, 125, 128, 132, 139, 145, 152, 163, 168, 189, 205, 206, 225, 228, 262, 278, 298, 302, 311, 313, 320, 335, 340, 346, 352, 360, 362, 373, 377, 406, 424, 459, 484, 544, 602, 614, 620, 667, 668, 741], "ζ = 1/2": [64, 66, 68, 81, 88, 109, 112, 116, 122, 125, 127, 130, 132, 139, 152, 159, 166, 180, 204, 210, 216, 232, 261, 277, 305, 308, 311, 326, 327, 337, 339, 342, 349, 356, 365, 366, 381, 426, 444, 485, 487, 522, 606, 619, 642, 668, 688, 733]}, "(0, 0, ζ)": {"ζ = 0": [0, 0, 0, 96, 99, 107, 110, 110, 116, 129, 130, 133, 149, 151, 152, 154, 158, 193, 206, 208, 221, 235, 265, 280, 291, 298, 303, 305, 312, 326, 340, 344, 358, 360, 365, 368, 377, 385, 417, 434, 482, 558, 579, 620, 630, 635, 667, 742], "ζ = 1/2*": [24, 60, 71, 89, 91, 102, 107, 108, 111, 123, 125, 132, 133, 138, 152, 156, 171, 189, 204, 227, 245, 258, 281, 289, 290, 302, 303, 304, 311, 313, 329, 337, 358, 361, 363, 380, 399, 403, 413, 439, 510, 545, 599, 616, 623, 661, 690, 703], "ζ = 1": [74, 79, 86, 93, 94, 100, 106, 112, 121, 123, 124, 125, 138, 138, 146, 154, 189, 201, 215, 218, 220, 230, 239, 281, 299, 307, 308, 314, 314, 326, 336, 336, 340, 346, 372, 382, 400, 414, 415, 433, 495, 527, 587, 633, 653, 682, 699, 720]}}, "density_of_states": {"bin_width_cm-1": 40, "percent_of_modes": [1, 4, 14, 13, 6, 6, 4, 11, 12, 6, 4, 2, 2, 1, 2, 4, 3, 3, 1], "percent_imaginary": 0.1}, "mean_frequency_cm-1": null, "zero_point_energy_meV_per_atom": null, "vibrational_entropy_J_per_K_mol_atoms": null, "isochoric_heat_capacity_J_per_K_mol_atoms": null}, "ground_state": {"method": "r²SCAN", "program": "our DFT code", "energy_above_hull_meV_per_atom": 28, "magnetic_order": "antiferromagnetic", "kind_of_order_is_decided_in_this_method": false}, "notes_on_the_results": {"notes": ["No Born charges could be had, so the LO–TO splitting is left out near Γ, and the top of each band of modes may be too low. So may the highest frequency, and any gap between the bands may be too wide or not be real.", "There are imaginary modes at 2 of the 8 wavevectors that were calculated. The lowest calculated mode is 15i cm⁻¹ at q = (1/2, 0, 1/2). It has 87% of its kinetic energy on Ir, and moves the atoms mostly along c. Ir moves furthest. So the crystal would probably distort at 0 K, unless zero-point motion prevents it. Heat can make such a structure stable, which harmonic phonons can't show.", "The sums over the modes don't count as values, since they need every mode to be real. With every imaginary mode taken as a real one of the same size, the sums over the zone give a mean frequency of 296 cm⁻¹, a zero-point energy of 55.0 meV per atom, and at 298 K an entropy of 24.1 and a heat capacity of 20.5 J/(K·mol of atoms).", "The forces are those of its calculated antiferromagnetic order at 0 K.", "The remaining notes are on the crystal's structure and ground state.", "The magnetic order is undecided, since the states that were compared may fill their orbitals differently.", "A distortion to a lower symmetry strains the crystal by up to 1.3% and shifts atoms by up to 0.04 Å, which is averaged out in the structure that is given.", "The ground state's band edges weren't searched for again with spin–orbit coupling, so its gap with that may be too wide.", "Without a U, the gap in r²SCAN of a compound with moments on an open d shell can be several times too narrow."]}, "run_times": {"this_property": ["Our DFT code, r²SCAN single point, 217 runs (spin-polarised): from 1.9 min (32 atoms, 144 k-points) to 7.2 min (64 atoms, 72 k-points) on 16 vCPUs (AMD EPYC), summing to 15 h.", "Our DFT code, PBEsol+U single point, 5 runs (32 atoms, spin-polarised): from 22 s (24 k-points) to 62 s (96 k-points) on 16 vCPUs (AMD EPYC), summing to 2.8 min.", "Our DFT code, PBEsol+U search for the lowest filling of the orbitals (32 atoms, 6 k-points, spin-polarised, light settings): 27 s on 4 vCPUs (AMD EPYC).", "Our DFT code, PBEsol+U relaxation, 2 runs (32 atoms, spin-polarised): 69 s (84 k-points, 2 steps) and 85 s (48 k-points, 9 steps) on 16 vCPUs (AMD EPYC).", "Our DFT code, PBEsol+U single point with band energies, 3 runs (32 atoms, 84 k-points, spin-polarised): from 84 s (bands at 30 k-points) to 4.1 min (bands at 190 k-points) on 16 vCPUs (AMD EPYC), summing to 7.0 min.", "phonopy, phonon spectrum and thermal properties from given force constants (16 atoms): 3 s on 4 vCPUs (Intel Xeon).", "phonopy, phonon density of states from given force constants (16 atoms): 3 s on 4 vCPUs (Intel Xeon).", "phonopy, phonon dispersion from given force constants (16 atoms): 2 s on 4 vCPUs (Intel Xeon).", "Together these used 246 vCPU-hours."]}}